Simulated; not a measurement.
{"series": "Monolayers of SnS's type, with Sn and X above, Pb and X below", "what_changes": "the element X", "about": "These values are gathered from the members' own records, and the series may have further members that aren't given here. A pair of members is compared in the methods that have both. The methods disagree on it if two put it in opposite orders, each by more than any stated margin, and it's otherwise too close to tell if one is within that margin. Signs are counted likewise. A percentage is null where the mean size is within the margin. Agreement between methods doesn't show that they're right.", "quantities": [{"quantity": "the size of the polarisation along x, in pC/m", "methods_and_checks": ["Plane-wave PAW DFT in VASP, for free-standing layers with static nuclei, each in its method's own structure. Any values in HSE06 or the RPA are instead single points on the r²SCAN+rVV10 structures. Each layer's type of structure is assumed, and it may never have been made in that form. The layer has two puckered planes, in a rectangular cell of 4 atoms. Its polar shift is the metals' along x (armchair), against the chalcogens that they face across the layer. The barrier is the top of the path over the polar form, with that form's lattice held. A free lattice could instead turn its polar axis by way of the form with the shift along the diagonal, which lies far lower. Polarisations, energies and gaps weren't checked against measurements. r²SCAN+rVV10's polar displacements are 21% off those measured in bulk crystals."], "members": [{"member": "PbSnSe₂ (Sn and Se above, Pb and Se below)", "note": "In PBEsol its energies are single points with 20×20 k-points, which is finer than in most cases.", "r²SCAN+rVV10": 187.0, "r²SCAN": 221.0, "PBEsol": 59.0, "HSE06": 184.0, "LDA": 0.0}, {"member": "PbSnS₂ (Sn and S above, Pb and S below)", "note": "Its own record lists a doubt.", "r²SCAN+rVV10": 214.0, "r²SCAN": 249.0, "PBEsol": 108.0, "LDA": 94.0, "HSE06": 213.0}, {"member": "PbSnTe₂ (Sn and Te above, Pb and Te below)", "note": "Its HSE06 values are at 500 eV and 10×10 k-points, which is finer than in most cases.", "r²SCAN+rVV10": 141.0, "r²SCAN": 175.0, "HSE06": 138.0, "PBEsol": 0.0, "LDA": 0.0}], "agreement": {"margin": 2.0, "all methods": {"on_each_member's_sign": {"agree": 1, "disagree": 0, "too_close_to_tell": 2}, "on_each_pair's_order": {"agree": 2, "disagree": 0, "too_close_to_tell": 1}}, "r²SCAN against r²SCAN+rVV10": {"on_each_member's_sign": {"agree": 3, "disagree": 0}, "on_each_pair's_order": {"agree": 3, "disagree": 0}, "mean_difference": 34.3, "mean_absolute_difference_as_percent_of_the_mean_size": 19.0, "mean_absolute_difference_in_changes_between_members_as_percent_of_their_mean_size": 1.4}, "PBEsol against r²SCAN+rVV10": {"on_each_member's_sign": {"agree": 2, "disagree": 0, "too_close_to_tell": 1}, "on_each_pair's_order": {"agree": 3, "disagree": 0}, "mean_difference": -125.0, "mean_absolute_difference_as_percent_of_the_mean_size": 69.2, "mean_absolute_difference_in_changes_between_members_as_percent_of_their_mean_size": 47.9}, "HSE06 against r²SCAN+rVV10": {"on_each_member's_sign": {"agree": 3, "disagree": 0}, "on_each_pair's_order": {"agree": 3, "disagree": 0}, "mean_difference": -2.33, "mean_absolute_difference_as_percent_of_the_mean_size": 1.3, "mean_absolute_difference_in_changes_between_members_as_percent_of_their_mean_size": 2.7}, "LDA against r²SCAN+rVV10": {"on_each_member's_sign": {"agree": 1, "disagree": 0, "too_close_to_tell": 2}, "on_each_pair's_order": {"agree": 2, "disagree": 0, "too_close_to_tell": 1}, "mean_difference": -149.0, "mean_absolute_difference_as_percent_of_the_mean_size": 82.7, "mean_absolute_difference_in_changes_between_members_as_percent_of_their_mean_size": 91.8}}}, {"quantity": "the barrier to uniform reversal with the lattice held, in meV per cell", "methods_and_checks": ["Plane-wave PAW DFT in VASP, for free-standing layers with static nuclei, each in its method's own structure. Any values in HSE06 or the RPA are instead single points on the r²SCAN+rVV10 structures. Each layer's type of structure is assumed, and it may never have been made in that form. The layer has two puckered planes, in a rectangular cell of 4 atoms. Its polar shift is the metals' along x (armchair), against the chalcogens that they face across the layer. The barrier is the top of the path over the polar form, with that form's lattice held. A free lattice could instead turn its polar axis by way of the form with the shift along the diagonal, which lies far lower. Polarisations, energies and gaps weren't checked against measurements. r²SCAN+rVV10's polar displacements are 21% off those measured in bulk crystals."], "members": [{"member": "PbSnSe₂ (Sn and Se above, Pb and Se below)", "note": "In PBEsol its energies are single points with 20×20 k-points, which is finer than in most cases.", "r²SCAN+rVV10": 13.5, "r²SCAN": 27.07, "PBEsol": 0.2, "HSE06": 12.73}, {"member": "PbSnS₂ (Sn and S above, Pb and S below)", "note": "Its own record lists a doubt.", "r²SCAN+rVV10": 23.63, "r²SCAN": 42.17, "LDA": 1.0, "HSE06": 23.64}, {"member": "PbSnTe₂ (Sn and Te above, Pb and Te below)", "note": "Its HSE06 values are at 500 eV and 10×10 k-points, which is finer than in most cases.", "r²SCAN+rVV10": 3.17, "r²SCAN": 8.28, "HSE06": 3.46}], "agreement": {"margin": 0.5, "all methods": {"on_each_member's_sign": {"agree": 2, "disagree": 0, "too_close_to_tell": 1}, "on_each_pair's_order": {"agree": 3, "disagree": 0}}, "r²SCAN against r²SCAN+rVV10": {"on_each_member's_sign": {"agree": 3, "disagree": 0}, "on_each_pair's_order": {"agree": 3, "disagree": 0}, "mean_difference": 12.4, "mean_absolute_difference_as_percent_of_the_mean_size": 92.4, "mean_absolute_difference_in_changes_between_members_as_percent_of_their_mean_size": 65.6}, "HSE06 against r²SCAN+rVV10": {"on_each_member's_sign": {"agree": 3, "disagree": 0}, "on_each_pair's_order": {"agree": 3, "disagree": 0}, "mean_difference": -0.157, "mean_absolute_difference_as_percent_of_the_mean_size": 2.7, "mean_absolute_difference_in_changes_between_members_as_percent_of_their_mean_size": 5.2}}}, {"quantity": "the energy with no polar shift over the polar form's, on that form's lattice, in meV per cell", "methods_and_checks": ["Plane-wave PAW DFT in VASP, for free-standing layers with static nuclei, each in its method's own structure. Any values in HSE06 or the RPA are instead single points on the r²SCAN+rVV10 structures. Each layer's type of structure is assumed, and it may never have been made in that form. The layer has two puckered planes, in a rectangular cell of 4 atoms. Its polar shift is the metals' along x (armchair), against the chalcogens that they face across the layer. The barrier is the top of the path over the polar form, with that form's lattice held. A free lattice could instead turn its polar axis by way of the form with the shift along the diagonal, which lies far lower. Polarisations, energies and gaps weren't checked against measurements. r²SCAN+rVV10's polar displacements are 21% off those measured in bulk crystals."], "members": [{"member": "PbSnSe₂ (Sn and Se above, Pb and Se below)", "note": "In PBEsol its energies are single points with 20×20 k-points, which is finer than in most cases.", "r²SCAN+rVV10": 21.75, "r²SCAN": 39.9, "PBEsol": 0.18, "LDA": 0.01, "HSE06": 20.49}, {"member": "PbSnS₂ (Sn and S above, Pb and S below)", "note": "Its own record lists a doubt.", "r²SCAN+rVV10": 36.0, "r²SCAN": 59.9, "PBEsol": 2.97, "LDA": 1.41, "HSE06": 35.42}, {"member": "PbSnTe₂ (Sn and Te above, Pb and Te below)", "note": "Its HSE06 values are at 500 eV and 10×10 k-points, which is finer than in most cases.", "r²SCAN+rVV10": 6.27, "r²SCAN": 14.72, "PBEsol": 0.0, "LDA": 0.01, "HSE06": 7.34}], "agreement": {"margin": 0.5, "all methods": {"on_each_member's_sign": {"agree": 1, "disagree": 0, "too_close_to_tell": 2}, "on_each_pair's_order": {"agree": 2, "disagree": 0, "too_close_to_tell": 1}}, "r²SCAN against r²SCAN+rVV10": {"on_each_member's_sign": {"agree": 3, "disagree": 0}, "on_each_pair's_order": {"agree": 3, "disagree": 0}, "mean_difference": 16.8, "mean_absolute_difference_as_percent_of_the_mean_size": 78.9, "mean_absolute_difference_in_changes_between_members_as_percent_of_their_mean_size": 52.0}, "PBEsol against r²SCAN+rVV10": {"on_each_member's_sign": {"agree": 1, "disagree": 0, "too_close_to_tell": 2}, "on_each_pair's_order": {"agree": 2, "disagree": 0, "too_close_to_tell": 1}, "mean_difference": -20.3, "mean_absolute_difference_as_percent_of_the_mean_size": 95.1, "mean_absolute_difference_in_changes_between_members_as_percent_of_their_mean_size": 90.0}, "LDA against r²SCAN+rVV10": {"on_each_member's_sign": {"agree": 1, "disagree": 0, "too_close_to_tell": 2}, "on_each_pair's_order": {"agree": 2, "disagree": 0, "too_close_to_tell": 1}, "mean_difference": -20.9, "mean_absolute_difference_as_percent_of_the_mean_size": 97.8, "mean_absolute_difference_in_changes_between_members_as_percent_of_their_mean_size": 95.3}, "HSE06 against r²SCAN+rVV10": {"on_each_member's_sign": {"agree": 3, "disagree": 0}, "on_each_pair's_order": {"agree": 3, "disagree": 0}, "mean_difference": -0.257, "mean_absolute_difference_as_percent_of_the_mean_size": 4.5, "mean_absolute_difference_in_changes_between_members_as_percent_of_their_mean_size": 7.8}}}, {"quantity": "the polar shift along x, in Å", "methods_and_checks": ["Plane-wave PAW DFT in VASP, for free-standing layers with static nuclei, each in its method's own structure. Any values in HSE06 or the RPA are instead single points on the r²SCAN+rVV10 structures. Each layer's type of structure is assumed, and it may never have been made in that form. The layer has two puckered planes, in a rectangular cell of 4 atoms. Its polar shift is the metals' along x (armchair), against the chalcogens that they face across the layer. The barrier is the top of the path over the polar form, with that form's lattice held. A free lattice could instead turn its polar axis by way of the form with the shift along the diagonal, which lies far lower. Polarisations, energies and gaps weren't checked against measurements. r²SCAN+rVV10's polar displacements are 21% off those measured in bulk crystals."], "members": [{"member": "PbSnSe₂ (Sn and Se above, Pb and Se below)", "note": "In PBEsol its energies are single points with 20×20 k-points, which is finer than in most cases.", "r²SCAN+rVV10": 0.22, "r²SCAN": 0.275, "PBEsol": 0.062}, {"member": "PbSnS₂ (Sn and S above, Pb and S below)", "note": "Its own record lists a doubt.", "r²SCAN+rVV10": 0.263, "r²SCAN": 0.319, "PBEsol": 0.12, "LDA": 0.099}, {"member": "PbSnTe₂ (Sn and Te above, Pb and Te below)", "note": "Its HSE06 values are at 500 eV and 10×10 k-points, which is finer than in most cases.", "r²SCAN+rVV10": 0.149, "r²SCAN": 0.197, "PBEsol": -0.002, "LDA": -0.002}], "agreement": {"margin": 0.01, "all methods": {"on_each_member's_sign": {"agree": 2, "disagree": 0, "too_close_to_tell": 1}, "on_each_pair's_order": {"agree": 3, "disagree": 0}}, "r²SCAN against r²SCAN+rVV10": {"on_each_member's_sign": {"agree": 3, "disagree": 0}, "on_each_pair's_order": {"agree": 3, "disagree": 0}, "mean_difference": 0.053, "mean_absolute_difference_as_percent_of_the_mean_size": 25.2, "mean_absolute_difference_in_changes_between_members_as_percent_of_their_mean_size": 7.0}, "PBEsol against r²SCAN+rVV10": {"on_each_member's_sign": {"agree": 2, "disagree": 0, "too_close_to_tell": 1}, "on_each_pair's_order": {"agree": 3, "disagree": 0}, "mean_difference": -0.151, "mean_absolute_difference_as_percent_of_the_mean_size": 71.5, "mean_absolute_difference_in_changes_between_members_as_percent_of_their_mean_size": 13.2}, "LDA against r²SCAN+rVV10": {"on_each_member's_sign": {"agree": 1, "disagree": 0, "too_close_to_tell": 1}, "on_each_pair's_order": {"agree": 1, "disagree": 0}, "mean_difference": -0.158, "mean_absolute_difference_as_percent_of_the_mean_size": 76.5, "mean_absolute_difference_in_changes_between_members_as_percent_of_their_mean_size": 11.4}}}, {"quantity": "the gap, in eV", "methods_and_checks": ["Plane-wave PAW DFT in VASP, for free-standing layers with static nuclei, each in its method's own structure. Any values in HSE06 or the RPA are instead single points on the r²SCAN+rVV10 structures. Each layer's type of structure is assumed, and it may never have been made in that form. The layer has two puckered planes, in a rectangular cell of 4 atoms. Its polar shift is the metals' along x (armchair), against the chalcogens that they face across the layer. The barrier is the top of the path over the polar form, with that form's lattice held. A free lattice could instead turn its polar axis by way of the form with the shift along the diagonal, which lies far lower. Polarisations, energies and gaps weren't checked against measurements. r²SCAN+rVV10's polar displacements are 21% off those measured in bulk crystals."], "members": [{"member": "PbSnSe₂ (Sn and Se above, Pb and Se below)", "note": "In PBEsol its energies are single points with 20×20 k-points, which is finer than in most cases.", "r²SCAN+rVV10": 1.359, "r²SCAN": 1.428, "PBEsol": 0.829, "LDA": 0.76, "HSE06": 1.568}, {"member": "PbSnS₂ (Sn and S above, Pb and S below)", "note": "Its own record lists a doubt.", "r²SCAN+rVV10": 1.783, "r²SCAN": 1.86, "PBEsol": 1.277, "LDA": 1.246, "HSE06": 2.093}, {"member": "PbSnTe₂ (Sn and Te above, Pb and Te below)", "note": "Its HSE06 values are at 500 eV and 10×10 k-points, which is finer than in most cases.", "r²SCAN+rVV10": 1.133, "r²SCAN": 1.2, "PBEsol": 0.802, "LDA": 0.746, "HSE06": 1.306}], "agreement": {"margin": 0.02, "all methods": {"on_each_member's_sign": {"agree": 3, "disagree": 0}, "on_each_pair's_order": {"agree": 2, "disagree": 0, "too_close_to_tell": 1}}, "r²SCAN against r²SCAN+rVV10": {"on_each_member's_sign": {"agree": 3, "disagree": 0}, "on_each_pair's_order": {"agree": 3, "disagree": 0}, "mean_difference": 0.071, "mean_absolute_difference_as_percent_of_the_mean_size": 5.0, "mean_absolute_difference_in_changes_between_members_as_percent_of_their_mean_size": 1.5}, "PBEsol against r²SCAN+rVV10": {"on_each_member's_sign": {"agree": 3, "disagree": 0}, "on_each_pair's_order": {"agree": 3, "disagree": 0}, "mean_difference": -0.456, "mean_absolute_difference_as_percent_of_the_mean_size": 32.0, "mean_absolute_difference_in_changes_between_members_as_percent_of_their_mean_size": 30.6}, "LDA against r²SCAN+rVV10": {"on_each_member's_sign": {"agree": 3, "disagree": 0}, "on_each_pair's_order": {"agree": 2, "disagree": 0, "too_close_to_tell": 1}, "mean_difference": -0.508, "mean_absolute_difference_as_percent_of_the_mean_size": 35.6, "mean_absolute_difference_in_changes_between_members_as_percent_of_their_mean_size": 32.6}, "HSE06 against r²SCAN+rVV10": {"on_each_member's_sign": {"agree": 3, "disagree": 0}, "on_each_pair's_order": {"agree": 3, "disagree": 0}, "mean_difference": 0.231, "mean_absolute_difference_as_percent_of_the_mean_size": 16.2, "mean_absolute_difference_in_changes_between_members_as_percent_of_their_mean_size": 21.1}}}]}